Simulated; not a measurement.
{"formula": "RbScO2", "space_group": "R-3m", "property": "Seebeck coefficient against doping and temperature", "of": {"carriers": "holes"}, "method": {"name": "Boltzmann equation at a constant relaxation time, on r²SCAN's bands with spin–orbit coupling", "program": "The DFT code and BoltzTraP2 26.3.1", "known_error": "In our only tests with gaps over 1 eV in r²SCAN, on three oxides and TiCoSb, whose gaps reach 2.2 eV, it fell short of all 14 measured coefficients, typically by a third."}, "notes": ["BoltzTraP2 interpolated the bands from 347 k-points that symmetry leaves distinct, and misses further points near the edges by about 1 meV.", "Each mass is that of one parabolic band with as many holes and the same conductivity or Seebeck coefficient.", "The values without an axis are for grains of all orientations side by side.", "While one sign of carrier conducts, the coefficient depends on how the relaxation time changes with energy, and not on its length. The second set of values has scattering in proportion to the density of states, which in doped crystals missed measurements by more, nearly always falling short, and sometimes had the wrong sign.", "Doping only moves the Fermi level in the static crystal's bands, which is crude at 10²¹ per cm³. Phonon drag and polarons are left out, and whether the crystal can be so doped or so heated isn't calculated.", "The remaining notes are on the crystal's structure and ground state.", "The gap in r²SCAN is typically 20 to 30% too narrow, by our tests."], "caution": "Some of these results are doubtful; see the notes after them.", "structure": {"cell": {"a": 3.25, "c": 19.21}, "sites": [["Rb", "3a", 0, 0, 0], ["Sc", "3b", 0, 0, 0.5], ["O", "6c", 0, 0, 0.2226]], "relaxed_in": "r²SCAN", "starting_structure": "a calculated one from the Materials Project"}, "values": {"net_doping_per_cm3": [1e+18, 1e+19, 1e+20, 1e+21], "seebeck_coefficient_microvolt_per_K": {"300 K": [767, 568, 372, 188], "600 K": [844, 646, 448, 251], "900 K": [880, 682, 484, 286]}, "seebeck_coefficient_with_scattering_by_density_of_states_microvolt_per_K": {"300 K": [655, 457, 268, 123], "600 K": [797, 599, 403, 220], "900 K": [859, 661, 463, 270]}, "seebeck_coefficient_by_axis_microvolt_per_K": {"a": {"300 K": [764, 566, 370, 188], "600 K": [847, 648, 450, 255], "900 K": [886, 687, 489, 292]}, "c": {"300 K": [773, 575, 377, 187], "600 K": [836, 637, 439, 241], "900 K": [864, 666, 468, 269]}}, "conductivity_over_relaxation_time_1e18_per_ohm_m_s": {"300 K": [0.013, 0.13, 1.3, 12], "600 K": [0.011, 0.11, 1.0, 10], "900 K": [0.0091, 0.091, 0.91, 8.9]}, "conductivity_over_relaxation_time_by_axis_1e18_per_ohm_m_s": {"a": {"300 K": [0.015, 0.15, 1.5, 14], "600 K": [0.012, 0.12, 1.2, 11], "900 K": [0.01, 0.1, 1.0, 10]}, "c": {"300 K": [0.01, 0.1, 1.0, 9.6], "600 K": [0.0079, 0.079, 0.79, 7.6], "900 K": [0.0065, 0.065, 0.65, 6.3]}}, "fermi_level_below_the_valence_band_top_eV": {"300 K": [-0.15, -0.09, -0.03, 0.04], "600 K": [-0.38, -0.26, -0.14, -0.01], "900 K": [-0.62, -0.44, -0.26, -0.08]}, "conductivity_mass_in_electron_masses": {"300 K": [2.1, 2.1, 2.1, 2.3], "600 K": [2.7, 2.7, 2.7, 2.8], "900 K": [3.1, 3.1, 3.1, 3.2]}, "seebeck_mass_in_electron_masses": {"300 K": [8.3, 8.3, 8.4, 8.6], "600 K": [7.5, 7.5, 7.5, 7.4], "900 K": [6.7, 6.7, 6.7, 6.5]}, "highest_power_factor_over_relaxation_time_1e10_W_per_m_K2_s": {"300 K": 43, "600 K": 64, "900 K": 73}, "doping_at_that_power_factor_per_cm3": {"300 K": 1e+21, "600 K": 1e+21, "900 K": 1e+21}, "seebeck_coefficient_at_that_power_factor_microvolt_per_K": {"300 K": 188, "600 K": 251, "900 K": 286}, "gap_of_these_bands_eV": 3.83}, "ground_state": {"method": "r²SCAN", "program": "dft", "energy_above_hull_meV_per_atom": 0, "magnetic_order": "none"}, "notes_on_the_results": {"notes": ["The bands have a gap of 3.83 eV, against a gap of 3.84 eV without spin–orbit coupling.", "Within 0.3 eV of their top, the valence bands have maxima at Γ (one valley), at Γ (one valley, 0.02 eV lower), at a point near k = (0.25, 0, 0.98) (6 valleys, 0.02 eV lower) and at Γ (one valley, 0.07 eV lower). Here k is in the reciprocal axes of the conventional cell. Valleys with a barrier of under 15 meV between them count as one.", "The highest power factor is sought among the dopings of 10¹⁷ to 10²¹ per cm³ that give the coefficient the carriers' own sign, and leave the Fermi level within 0.5 eV of the gap. At 300, 600 and 900 K it is still rising at one of those limits."]}, "run_times": {"this_property": ["r²SCAN+SOC single point with band energies, 2 runs (4 atoms, 196 k-points): 13 s (bands at 80 k-points) and 13 s (bands at 74 k-points) on 4 vCPUs (AMD EPYC).", "r²SCAN+SOC single point with band energies (4 atoms, 196 k-points, bands at 233 k-points): 9 s on 16 vCPUs (AMD EPYC).", "BoltzTraP2, band interpolation and Boltzmann transport (4 atoms, 4 bands, 347 irreducible k-points): 7 s on 4 vCPUs (AMD EPYC).", "BoltzTraP2, band interpolation and search for valleys (4 atoms, 4 bands, 347 irreducible k-points): 6 s on 4 vCPUs (AMD EPYC).", "Together these used 5.0 vCPU-minutes."]}}